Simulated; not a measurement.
{"formula": "YbMgNiH4", "space_group": "P2_13", "property": "Seebeck coefficient against doping and temperature", "of": {"carriers": "holes"}, "method": {"name": "Boltzmann equation at a constant relaxation time, on HSE06's bands with spin–orbit coupling, as our own script fitted them to its levels and r²SCAN's", "program": "The DFT code and BoltzTraP2 26.3.1", "known_error": "In our tests on 16 doped crystals with gaps under 1 eV in r²SCAN, it missed 66 measured coefficients by 20 μV/K in the median, and nine in ten by under 70."}, "notes": ["BoltzTraP2 interpolated the bands from 100 k-points that symmetry leaves distinct, and misses further points near the edges by about 1 meV.", "Each mass is that of one parabolic band with as many holes and the same conductivity or Seebeck coefficient.", "While one sign of carrier conducts, the coefficient depends on how the relaxation time changes with energy, and not on its length. The second set of values has scattering in proportion to the density of states, which in doped crystals missed measurements by more, nearly always falling short, and sometimes had the wrong sign.", "Doping only moves the Fermi level in the static crystal's bands, which is crude at 10²¹ per cm³. Phonon drag and polarons are left out, and whether the crystal can be so doped or so heated isn't calculated.", "The remaining notes are on the crystal's structure and ground state.", "r²SCAN binds trivalent Yb too weakly, by about 0.6 eV for each Yb atom beyond its usual error, and divalent YbCl₂ by 0.4, in our tests against measurement.", "r²SCAN puts ytterbium's filled 4f states too high, so the real gap may be much wider than r²SCAN's.", "With spin–orbit coupling a gap in r²SCAN is usually too narrow, so it needn't be nearer the real one than the gap without."], "caution": "Some of these results are doubtful; see the notes after them.", "values": {"net_doping_per_cm3": [1e+18, 1e+19, 1e+20, 1e+21], "seebeck_coefficient_microvolt_per_K": {"300 K": [839, 641, 442, 244], "600 K": [915, 717, 518, 320], "900 K": [555, 746, 551, 352]}, "seebeck_coefficient_with_scattering_by_density_of_states_microvolt_per_K": {"300 K": [795, 597, 398, 201], "600 K": [882, 684, 486, 287], "900 K": [-547, 689, 525, 326]}, "conductivity_over_relaxation_time_1e18_per_ohm_m_s": {"300 K": [0.00068, 0.0068, 0.068, 0.62], "600 K": [0.00022, 0.0022, 0.021, 0.21], "900 K": [0.00014, 0.0012, 0.011, 0.11]}, "fermi_level_below_the_valence_band_top_eV": {"300 K": [-0.22, -0.16, -0.1, -0.04], "600 K": [-0.5, -0.38, -0.26, -0.14], "900 K": [-0.79, -0.62, -0.44, -0.26]}, "conductivity_mass_in_electron_masses": {"300 K": [41, 41, 42, 45], "600 K": [130, 130, 130, 140], "900 K": [240, 240, 250, 250]}, "seebeck_mass_in_electron_masses": {"300 K": [15, 15, 14, 14], "600 K": [13, 13, 13, 13], "900 K": [11, 11, 11, 11]}, "highest_power_factor_over_relaxation_time_1e10_W_per_m_K2_s": {"300 K": 3.7, "600 K": 2.1, "900 K": 1.4}, "doping_at_that_power_factor_per_cm3": {"300 K": 1e+21, "600 K": 1e+21, "900 K": 1e+21}, "seebeck_coefficient_at_that_power_factor_microvolt_per_K": {"300 K": 244, "600 K": 320, "900 K": 352}, "gap_of_these_bands_eV": 1.86}, "structure": {"cell": {"a": 6.608}, "sites": [["Yb", "4a", 0.3501, 0.3501, 0.3501], ["Mg", "4a", 0.6585, 0.6585, 0.6585], ["Ni", "4a", 0.0444, 0.0444, 0.0444], ["H", "4a", 0.9069, 0.9069, 0.9069], ["H", "12b", 0.0604, 0.5584, 0.2408]], "relaxed_in": "r²SCAN", "starting_structure": "a calculated one from the Materials Project"}, "ground_state": {"method": "r²SCAN", "program": "dft", "energy_above_hull_meV_per_atom": 24, "magnetic_order": "none"}, "notes_on_the_results": {"notes": ["The holes are so heavy that they may hop rather than move in bands, which the calculation assumes.", "The bands are r²SCAN's, corrected by a fit to HSE06's own levels at 34 k-points. Near the edges the fit misses a point that is left out of it by about 4 meV, on average.", "The bands have a gap of 1.86 eV, against a gap of 0.38 eV in r²SCAN with spin–orbit coupling. HSE06 places f bands only roughly, so these results would be unreliable if the narrow f bands of Yb lay near a band edge, which this calculation doesn't tell.", "Within 0.3 eV of their top, the valence bands have maxima at M (3 valleys, shared by 2 bands), at R (one valley, 0.04 eV lower), at R (one valley, shared by 4 bands, 0.07 eV lower), at R (one valley, 0.10 eV lower) and further off at other points. Near the valence band's top the fit misses one of HSE06's own levels by 33 meV, so a valley there may be only the fit's, and the holes' masses and coefficients may be well off. Valleys with a barrier of under 15 meV between them count as one.", "The holes are so heavy that their band is probably the f band of Yb, so these values are unreliable.", "The undoped crystal's own electrons and holes change the coefficient by 10 μV/K or more up to 10¹⁸ per cm³ at 900 K, and the second set's often at heavier doping and lower temperature too. Those values hang on the gap, and on giving electrons and holes the same relaxation time.", "The highest power factor is sought among the dopings of 10¹⁷ to 10²¹ per cm³ that give the coefficient the carriers' own sign, and leave the Fermi level within 0.5 eV of the gap. At 300, 600 and 900 K it is still rising at one of those limits."]}, "run_times": {"this_property": ["r²SCAN+SOC single point with band energies, 7 runs (28 atoms, 54 k-points): from 23 s (bands at 14 k-points) to 2.2 min (bands at 34 k-points) on 16 vCPUs (Intel Xeon), summing to 7.6 min.", "Gaussian-process model of a hybrid's correction to the bands, 3 runs: 1 to 2 s each on 4 vCPUs (AMD EPYC), summing to 4 s.", "HSE06+SOC single point with band energies, 5 runs (28 atoms, 3×3×3 k-mesh, bands at 6 k-points, light settings): 7.1 to 9.2 min each on 32 vCPUs (Intel Xeon), summing to 41 min.", "BoltzTraP2, band interpolation and Boltzmann transport (28 atoms, 48 bands, 100 irreducible k-points): 6 s on 4 vCPUs (AMD EPYC).", "BoltzTraP2, band interpolation and search for valleys (28 atoms, 48 bands, 100 irreducible k-points): 3 s on 4 vCPUs (AMD EPYC).", "Together these used 24 vCPU-hours."]}}